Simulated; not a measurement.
{"formula": "KCl", "space_group": "Fm-3m", "property": "sound speeds, the Debye temperature, and rough estimates of the thermal conductivity", "method": {"name": "Christoffel's equation for sound, starting from the crystal as relaxed in r²SCAN+D3", "program": "dft", "run_in": "r²SCAN+D3", "by_quantity": ["Debye temperature, longitudinal speed of sound, transverse speed of sound: r²SCAN+D3, from the elastic constants"], "in_general": "The elastic constants, from strained cells in the ground state's own method, give the speeds and the Debye temperature. Cahill's model gives the conductivity of a glass, and Slack's formula a rough one for the crystal, with no scattering calculated and the anharmonicity guessed from Poisson's ratio. In our test on 51 measured crystals, with r²SCAN's elastic constants, Slack's was typically off by a factor of 2.6, either way. The ground state's own program gives the stresses. Our own scripts fit the elastic constants to them, and apply the published formulas."}, "structure": {"cell": {"a": 6.238}, "sites": [["K", "4a", 0, 0, 0], ["Cl", "4b", 0.5, 0.5, 0.5]], "relaxed_in": "r²SCAN+D3", "starting_structure": "a measured one from the Crystallography Open Database"}, "values": {"longitudinal_sound_speed_of_a_polycrystal_in_km/s": 4.16, "shear_sound_speed_of_a_polycrystal_in_km/s": 2.31, "Debye_mean_of_the_sound_speeds_in_km/s": 2.46, "highest_sound_speed_in_any_direction_in_km/s": 5.02, "lowest_sound_speed_in_any_direction_in_km/s": 1.75, "acoustic_impedance_of_a_polycrystal_in_MRayl": 8.5, "Debye_temperature_from_the_elastic_constants_in_K": 235, "least_lattice_thermal_conductivity_at_300_K_by_Cahill's_model_in_W/(m_K)": 0.48, "lattice_thermal_conductivity_at_300_K_by_Slack's_formula_in_W/(m_K)": 3.7}, "notes_on_the_results": {"notes": ["Sound, from the elastic constants by the DFT code's r²SCAN+D3: in a polycrystal 4.16 km/s lengthwise and 2.31 in shear, from a bulk modulus of 20.7 GPa, a shear modulus of 10.9 GPa and a density of 2.04 g/cm³. Its acoustic impedance is 8.5 MRayl.", "The three waves' speeds in km/s are 5.02, 1.75 and 1.75 along a. Over all directions they range from 1.75 to 5.02.", "Debye temperature: 235 K, from a mean speed of 2.46 km/s, which is over the single crystal's directions and weights the slowest waves most.", "Cahill's model gives 0.48 W/(m K) at 300 K for the conductivity that its lattice would have as a glass, which is roughly the least that it could have.", "Slack's formula gives 3.7 W/(m K) at 300 K, for 2 atoms in the primitive cell and a Grüneisen parameter of 1.63, which is only guessed from Poisson's ratio, 0.28. No scattering of phonons was calculated."]}, "run_times": {"this_calculation": ["r²SCAN+D3 relaxation in a fixed cell for the elastic constants, 2 runs (2 atoms, 7×7×7 k-mesh, 1 step): 7 s each on 4 vCPUs (Intel Xeon)."]}}